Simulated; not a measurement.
{"formula": "Y2PdPt4Al3", "space_group": "P-4m2", "property": "electric field gradients and quadrupole couplings", "method": {"name": "r²SCAN", "program": "our DFT code", "known_error": "These runs use's own PAW data, which differ from the ground state's."}, "notes": ["The gradients are for atoms at rest. Vzz is the tensor's principal value of largest size. A coupling is the size of eQVzz/h, for the isotope's tabulated quadrupole moment Q (Stone, IAEA, INDC(NDS)-0833, 2021). A site's number counts its element's sites in the structure's order.", "Spin–orbit coupling is left out, which can move the gradients at and beside Pt. In our tests it moved some heavy elements' by next to nothing, and Bi's in Bi₂Se₃ by over half.", "At Y, Pd, Al1 and Al2, a coarser mesh of k-points may change the gradient by up to a quarter, or by 0.04 × 10²¹ V/m² where it is small."], "values": {"sites": {"Y": {"Vzz_1e21_V_per_m2": 5.91, "asymmetry": 0.29}, "Pd": {"Vzz_1e21_V_per_m2": -3.47, "asymmetry": 0.0, "isotope": "105Pd", "quadrupole_coupling_size_MHz": 55.4, "highest_NQR_line_MHz": 16.6}, "Pt1": {"Vzz_1e21_V_per_m2": 7.04, "asymmetry": 0.0, "Vzz_axis": "along c"}, "Pt2": {"Vzz_1e21_V_per_m2": 7.39, "asymmetry": 0.0, "Vzz_axis": "along c"}, "Pt3": {"Vzz_1e21_V_per_m2": -17.1, "asymmetry": 0.07, "Vzz_axis": "along c (towards a neighbouring Al)"}, "Al1": {"Vzz_1e21_V_per_m2": -1.09, "asymmetry": 0.0, "isotope": "27Al", "quadrupole_coupling_size_MHz": 3.86, "highest_NQR_line_MHz": 1.16}, "Al2": {"Vzz_1e21_V_per_m2": -2.26, "asymmetry": 0.0, "isotope": "27Al", "quadrupole_coupling_size_MHz": 8.01, "highest_NQR_line_MHz": 2.4}}}, "structure": {"cell": {"a": 4.026, "c": 11.264}, "sites": [["Y", "2g", 0, 0.5, 0.2417], ["Pd", "1a", 0, 0, 0], ["Pt", "1c", 0.5, 0.5, 0.5], ["Pt", "1d", 0, 0, 0.5], ["Pt", "2g", 0, 0.5, 0.8426], ["Al", "1b", 0.5, 0.5, 0], ["Al", "2g", 0, 0.5, 0.628]], "relaxed_in": "r²SCAN", "starting_structure": "a calculated one from the Alexandria database"}, "ground_state": {"method": "r²SCAN", "program": "our DFT code", "energy_above_hull_meV_per_atom": 96, "magnetic_order": "none"}, "notes_on_the_results": {"notes": ["By Löwdin's projections in our DFT code, Pt1's d orbitals hold 9.02 electrons, and dxy + dx²−y² − (dxz + dyz)/2 − dz² is −0.06, with z along the axis of Vzz; Pt2's d orbitals hold 9.02 electrons, and dxy + dx²−y² − (dxz + dyz)/2 − dz² is −0.06, with z along the axis of Vzz; Pt3's d orbitals hold 9.06 electrons, and dxy + dx²−y² − (dxz + dyz)/2 − dz² is +0.04, with z along the axis of Vzz. These counts move charge from anions to cations, so they compare only between sites with like neighbours, and to about 0.03 electron. A positive imbalance makes Vzz more positive, but uneven p orbitals, which aren't counted, often outweigh it.", "The gradient at Pd, Pt1, Pt2 and Pt3 is what is left of large parts that cancel. In our repeats of gradients over 0.3 × 10²¹ V/m² that passed our other checks, our DFT code's and VASP's sizes differed by over a quarter at 3 of 36 sites of Pd.", "We haven't compared a gradient at Pt1, Pt2 and Pt3 with measurement, so the known error doesn't cover it."]}, "run_times": {"this_property": ["Our DFT code, r²SCAN single point with electric field gradients (10 atoms, 2,000 k-points): 2.4 min on 4 vCPUs (Intel Xeon).", "Our DFT code, r²SCAN single point with electric field gradients on a coarser k-mesh as a check (10 atoms, 968 k-points): 97 s on 4 vCPUs (Intel Xeon).", "Our DFT code, r²SCAN single point (10 atoms, 432 k-points): 60 s on 4 vCPUs (Intel Xeon).", "Together these used 20 vCPU-minutes."]}}